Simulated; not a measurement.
{"material": "P2₁3 CoSi(100) on Fm-3m Pt(100)", "family": "joints between two conductors", "design": {"substrate": "Pt", "film": "CoSi", "fit": 1}, "method": "One abrupt interface between two stoichiometric slabs in vacuum, at 0 K, with the film strained to the substrate. Indices are on the axes of each space group's standard setting. Each crystal was relaxed beforehand in r²SCAN+rVV10 in VASP. The learned potential PET-MAD ranked its faces and endings, and with D3 chose the arrangement, and but for magnetic metals and some other magnets set the film's thinning and inner displacements and each slab's far face, which DFT holds as they are. r²SCAN+rVV10 in our DFT code (PAW, 480 eV, dipole correction) relaxed up to 6 Å on each side of the interface, and the same atoms of each slab alone, for up to three pairs of endings. The values are those of the pair with the highest work of separation less the cost of its two cuts, which is the potential's less what the bare slabs gain in DFT.", "check_against_measurements": {"summary": "The works were compared with published values for 30 pairs. The 6 pairs of solid elements, whose values rest on estimated surface energies, were 0.27 J/m² off (root mean square), but the 24 of a metal on a carbide, nitride or boride, mostly measured as liquid drops and then raised by 28% (the median by which the solid metals' calculated surface energies exceed their liquids' measured surface tensions), were 1.3 J/m² too high on average, and their differences hardly beat predicting none (1.15 against 1.26 J/m²). The work functions of 41 faces, nearly all of elements, were 0.31 eV off, and 0.11 eV too low on average. Works between other compounds, and the distance, are unchecked. About a fifth of the library was added after this comparison: most of its magnets, ordered alloys and semimetals, every crystal of over 24 atoms, and those with Pr, Nd or a noble gas.", "properties": {"work of separation": {"bar": "missed, with an error in a change of 1.18 J/m², against a bar of 0.45 and 1.44 for predicting no change", "least_change_taken_as_resolved": "1.45 J/m²"}, "contact potential": {"bar": "missed, with an error in a change of 0.41 eV, against a bar of 0.30 and 0.82 for predicting no change", "least_change_taken_as_resolved": "0.45 eV"}}}, "warnings": ["Nothing tests how far the two crystals would react in time, or whether this interface could be grown. Other faces, endings or oxygen contents can give very different values."], "substrate": {"formula": "Pt", "space_group": "Fm-3m", "lattice_lengths_A": [3.935, 3.935, 3.935], "face": "(100)", "cells_in_the_ending": 1, "outer_planes_before_relaxing": "Pt, Pt at 2.0 Å", "bare_work_function_eV": 5.83}, "film": {"formula": "CoSi", "space_group": "P2_13", "lattice_lengths_A": [4.376, 4.376, 4.376], "face": "(100)", "cells_in_the_ending": 1, "outer_planes_before_relaxing": "CoSi, CoSi at 0.9 Å, CoSi at 2.2 Å", "on_the_relaxed_bare_face": "each element's outermost atom lies at a depth of 0.0 Å for Si and 0.0 Å for Co", "note": "The lattice lengths are the unstrained crystal's, and the bare levels the strained film's.", "bare_work_function_eV": 4.61}, "fit": "2 cells of CoSi(100) on 5 of Pt(100), with [01-1] along [01-3], in 38.7 Å² and 78 atoms; the film is strained by +0.5% and +0.5% in the plane and −0.2% along its normal", "values": {"work_of_separation_J_per_m2": 4.39, "shortest_distance_across_A": 2.25, "contact_potential_eV": -1.22}, "standard_errors": {}, "definitions": {"work_of_separation_J_per_m2": "The energy to part the interface into two relaxed slabs, with the film still strained.", "shortest_distance_across_A": "The shortest distance between an atom of the substrate and one of the film.", "contact_potential_eV": "The film's work function less the substrate's, on the bare faces that join."}, "search": ["the learned potential PET-MAD, with D3's dispersion, relaxed 32 placings, and has a work of separation of 4.42 J/m² for this one", "CoSi ends, before relaxing and in one cell of its face, in CoSi, CoSi at 0.9 Å, CoSi at 2.2 Å", "CoSi is chiral, and the search may have laid it in either hand"], "other_endings": [], "bonding": "shortest distance across 2.25 Å (Si–Pt, the film's atom first); contacts within 1.17 times their covalent radii and 0.7 Å of both atoms' shortest: Si–Pt 18.1 per nm² at 2.25–2.86 Å, Co–Pt 18.1 per nm² at 2.35–2.96 Å", "structure": {"cell_A": [[2.783, 5.566, 0.0], [-5.566, 2.783, 0.0], [0.0, 0.0, 38.4]], "symbols": "Pt Pt Pt Pt Pt Pt Pt Pt Pt Pt Pt Pt Pt Pt Pt Pt Pt Pt Pt Pt Pt Pt Pt Pt Pt Pt Pt Pt Pt Pt Co Si Si Co Co Si Si Co Co Si Si Co Co Si Si Co Co Si Si Co Co Si Si Co Co Si Si Co Co Si Si Co Co Si Si Co Co Si Si Co Co Si Si Co Co Si Si Co", "substrate_atoms": 30, "positions_from_the_learned_potential_A": [[-1.39, 4.18, 7.55], [-2.78, 2.78, 9.46], [-1.39, 4.17, 11.42], [-2.77, 2.8, 13.39], [-1.42, 4.22, 15.41], [-2.71, 2.96, 17.69], [-1.39, 6.96, 7.55], [-2.78, 5.57, 9.46], [-1.39, 6.96, 11.42], [-2.79, 5.55, 13.39], [-1.38, 6.98, 15.34], [-2.7, 5.66, 17.61], [-4.17, 4.18, 7.55], [2.78, 5.57, 9.46], [-4.18, 4.17, 11.42], [-2.77, 8.34, 13.38], [-4.11, 4.18, 15.41], [2.74, 5.52, 17.19], [1.39, 4.18, 7.55], [-0.0, 2.78, 9.46], [1.39, 4.17, 11.42], [0.0, 2.79, 13.38], [1.38, 4.15, 15.32], [-0.0, 2.78, 17.29], [-1.39, 1.39, 7.55], [-0.0, 5.57, 9.46], [-1.39, 1.39, 11.42], [-0.01, 5.58, 13.38], [-1.38, 1.45, 15.3], [0.1, 5.73, 17.25], [-2.45, 3.12, 30.79], [-0.99, 1.27, 30.85], [-0.38, 3.86, 30.22], [-0.26, 6.18, 29.99], [-1.2, 2.19, 28.71], [1.45, 5.35, 28.72], [-0.55, 7.01, 27.91], [-4.88, 3.29, 27.83], [-2.5, 3.11, 26.58], [-0.99, 1.35, 26.54], [-0.37, 3.88, 25.73], [-0.22, 6.19, 25.69], [-1.2, 2.2, 24.41], [1.46, 5.35, 24.37], [-0.54, 7.0, 23.55], [-4.88, 3.3, 23.51], [-2.5, 3.1, 22.27], [-0.99, 1.33, 22.17], [-0.37, 3.86, 21.39], [-0.21, 6.17, 21.31], [-1.24, 2.19, 20.11], [1.41, 5.41, 19.76], [-0.72, 6.91, 19.14], [-4.85, 3.4, 19.33], [1.72, 4.51, 30.79], [-2.38, 5.45, 30.85], [-4.56, 2.47, 30.22], [-4.43, 4.79, 29.99], [-2.59, 6.36, 28.71], [-2.72, 3.96, 28.72], [0.84, 2.84, 27.91], [-0.71, 4.68, 27.83], [1.68, 4.5, 26.58], [-2.38, 5.52, 26.54], [-4.55, 2.48, 25.73], [-4.39, 4.8, 25.69], [-2.59, 6.37, 24.41], [-2.71, 3.96, 24.37], [0.84, 2.83, 23.57], [-0.7, 4.69, 23.51], [1.66, 4.5, 22.28], [-2.36, 5.53, 22.21], [-4.54, 2.5, 21.39], [-4.37, 4.82, 21.4], [-2.64, 6.41, 20.16], [-2.74, 3.96, 19.97], [0.95, 2.93, 19.32], [-0.7, 4.55, 19.25]], "relaxed_positions_A": [[-1.39, 4.18, 7.55], [-2.78, 2.78, 9.46], [-1.39, 4.17, 11.42], [-2.78, 2.8, 13.38], [-1.43, 4.19, 15.4], [-2.76, 2.97, 17.66], [-1.39, 6.96, 7.55], [-2.78, 5.57, 9.46], [-1.39, 6.96, 11.42], [-2.79, 5.55, 13.37], [-1.39, 6.96, 15.32], [-2.7, 5.66, 17.63], [-4.17, 4.18, 7.55], [2.78, 5.57, 9.46], [-4.18, 4.17, 11.42], [-2.78, 8.33, 13.37], [-4.12, 4.18, 15.38], [2.74, 5.51, 17.17], [1.39, 4.18, 7.55], [-0.0, 2.78, 9.46], [1.39, 4.17, 11.42], [0.0, 2.79, 13.36], [1.37, 4.13, 15.32], [-0.05, 2.77, 17.31], [-1.39, 1.39, 7.55], [-0.0, 5.57, 9.46], [-1.39, 1.39, 11.42], [-0.01, 5.56, 13.37], [-1.37, 1.44, 15.27], [0.11, 5.75, 17.23], [-2.45, 3.13, 30.8], [-0.99, 1.28, 30.86], [-0.38, 3.87, 30.23], [-0.26, 6.19, 30.0], [-1.2, 2.2, 28.72], [1.46, 5.36, 28.73], [-0.55, 7.02, 27.93], [-4.88, 3.3, 27.85], [-2.49, 3.12, 26.6], [-0.98, 1.36, 26.56], [-0.37, 3.89, 25.75], [-0.22, 6.2, 25.7], [-1.2, 2.21, 24.43], [1.46, 5.36, 24.38], [-0.54, 7.01, 23.56], [-4.87, 3.31, 23.52], [-2.5, 3.11, 22.25], [-0.99, 1.34, 22.17], [-0.37, 3.87, 21.39], [-0.22, 6.19, 21.29], [-1.25, 2.21, 20.08], [1.41, 5.42, 19.8], [-0.71, 6.92, 19.13], [-4.87, 3.44, 19.27], [1.73, 4.52, 30.8], [-2.38, 5.46, 30.86], [-4.55, 2.48, 30.23], [-4.43, 4.8, 30.0], [-2.59, 6.37, 28.72], [-2.72, 3.97, 28.73], [0.84, 2.85, 27.93], [-0.71, 4.69, 27.85], [1.68, 4.51, 26.6], [-2.38, 5.53, 26.56], [-4.54, 2.49, 25.75], [-4.39, 4.81, 25.7], [-2.59, 6.38, 24.43], [-2.71, 3.97, 24.38], [0.85, 2.84, 23.58], [-0.69, 4.7, 23.51], [1.67, 4.52, 22.26], [-2.36, 5.54, 22.22], [-4.53, 2.52, 21.38], [-4.38, 4.83, 21.38], [-2.63, 6.44, 20.15], [-2.74, 3.97, 19.94], [0.96, 2.97, 19.32], [-0.7, 4.57, 19.22]], "largest_force_eV_per_A": 0.018}, "run_times": ["structure search with the learned potential PET-MAD and D3 (78 atoms): 93 s on 16 vCPUs (AMD EPYC).", "r²SCAN+rVV10 relaxation of a slab in our DFT code, 3 runs (30 to 78 atoms): 38 to 565 s each on 16 vCPUs (Intel Xeon).", "r²SCAN+rVV10 single point of a slab in our DFT code, 3 runs (30 to 78 atoms): 71 to 271 s each on 16 vCPUs (Intel Xeon)."]}